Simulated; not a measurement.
{"formula": "In2TeS2", "space_group": "I4_1md", "property": "core-level binding energy in X-ray photoemission", "of": {"line": "Te 3d5/2"}, "method": {"name": "HSE06 without the valence electrons' spin–orbit coupling, with a core electron taken out of one atom in a supercell of 40 atoms, and the valence electrons relaxed (ΔSCF)", "program": "dft", "known_error": "In our tests without moments, this calculation in HSE06 put 15 measured lines of elements past Ti too low by 0.4 to 2.8 eV, so only differences between one element's crystals should be set against measurements."}, "notes": ["The hole leaves the supercell charged. The DFT code adds 0.34 eV for its periodic images, with the electrons' permittivity of 5.3 to 5.6 that it gives in r²SCAN.", "Counted from the valence band's top, an energy tells as much of that top as of the atom's charge, and a spectrum that is counted from the Fermi level would lie higher.", "If the valence band's top is mainly of the p states of Te, spin–orbit coupling would raise it, and the energy with it, by tenths of an eV.", "The energies are the calculation's own, with no measured line to set their scale. In the supercell, the DFT code's search for a lower state of the electrons was off. Satellites, vibrations and surfaces are left out.", "The remaining notes are on the crystal's structure and ground state.", "The gap in r²SCAN+rVV10 is typically 20 to 30% too narrow, by our tests."], "values": {"binding_energy_from_the_valence_band_top_eV": 568.47, "counted_from": "the valence band's top"}, "structure": {"cell": {"a": 7.53, "c": 10.926}, "sites": [["In", "8b", 0, 0.2286, 0], ["Te", "4a", 0, 0, 0.5843], ["S", "8b", 0, 0.2555, 0.2255]], "relaxed_in": "r²SCAN+rVV10", "starting_structure": "a calculated one, made by putting other elements into a structure from the Materials Project or the Crystallography Open Database and relaxing it with the learned potential PET-OMat"}, "ground_state": {"method": "r²SCAN+rVV10", "program": "dft", "energy_above_hull_meV_per_atom": 35, "magnetic_order": "none"}, "notes_on_the_results": {"notes": ["The same calculation in plain r²SCAN gives 571.48 eV. Part of that difference is the core's own, and alike in all of the element's crystals."]}, "run_times": {"this_property": ["HSE06 single point (10 atoms, 16 k-points): 14 s on 16 vCPUs (AMD EPYC).", "r²SCAN DFPT permittivity and Born charges with their ground state (10 atoms, 75 k-points, further k-points of its own for the field's response): 29 s on 16 vCPUs (AMD EPYC).", "pydefect, image-charge correction: 3 s on 4 vCPUs (AMD EPYC).", "HSE06 ΔSCF core-level binding energy from a ground state and a spin-polarised core-hole run (40 atoms, 4 k-points): 7.5 min on 32 vCPUs (AMD EPYC).", "r²SCAN+rVV10 single point (10 atoms, 16 k-points): 7 s on 4 vCPUs (AMD EPYC).", "r²SCAN single point (10 atoms, 16 k-points): 8 s on 4 vCPUs (AMD EPYC).", "r²SCAN ΔSCF core-level binding energy from a ground state and a spin-polarised core-hole run (40 atoms, 4 k-points): 38 s on 16 vCPUs (AMD EPYC).", "Together these used 4.4 vCPU-hours."]}}